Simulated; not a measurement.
{"material": "amorphous SiO₂/largely crystalline HfO₂ with an oxide layer of 50% Sn and 50% Ti, at 10.9×10¹⁴ cations/cm²", "family": "thinner and thicker dipole layers between amorphous silica and largely crystalline hafnia", "design": {"dopant": "Ti", "codopant": "Sn", "share": 50, "cations": 12}, "added_cations_1e14_per_cm2": {"Sn": 5.44, "Ti": 5.44}, "method": "Learned potentials made this structure. NEP89 quenched the two films, and PET-MAD relaxed them, and then, with every mass set to 25 u, melted the middle of the stack at 5000 K, held it at 3200 K for 4.5 ps, cooled it to 1400 K in 9 ps and then to 100 K, and relaxed it. r²SCAN at 500 eV (PAW, Γ point, dipole correction) then relaxed it for up to 12 steps, towards 0.12 eV/Å. Atoms tagged 0 stayed where the potentials put them, and those tagged 2 moved as one body. The undoped stacks' and crystalline oxides' values were calculated beforehand in the DFT code, with the same PAW files. A threshold shift is the vacuum step of a blank, which is the same stack with a layer of HfO₂, less this stack's. The blank's layer has as many cations as this one. What HSE06 adds to the blank is taken from a blank with eight. No cell was tested for whether bonds still join the silica to the hafnia.", "check_against_measurements": "At this dose the method failed its check. With La, Al and Y, mean shifts from the blank were 0.37 V off, where predicting no shift gives 0.29, though the three came out in the measured order. From the stack with no layer, which wasn't the check's zero, they were 0.20 V off. The measured values were interpolated or scaled from other doses, and the other elements and quantities are unchecked at this one. No measured shift was compared for Sn. Measured with Ti alone, in other stacks: about +0.25 V for 1 nm of its oxide (Maeng et al., Applied Physics Letters 96, 082905, 2010).", "limits": "There is no silicon channel, gate metal or fixed charge, and the layer was put at the interface by hand. The potentials have no explicit long-range electrostatics. PET-MAD's energies favour large dipoles more than r²SCAN's do, so it probably exaggerates differences between layers. The slab's free faces can set its gap. The melt's height is fixed by an assumed volume for each oxide, which the added thickness mostly repeats.", "note": "This is one small glass. Its step scatters from glass to glass by 0.6 to 1.2 V, depending on the layer, so only the mean of many is a prediction. A state's shares are as the DFT code divides it among the atoms, and another division would give other shares.", "zero_of_the_shifts": "The blank only adds HfO₂ to HfO₂, which should shift nothing, yet its vacuum step lies 0.41 ± 0.05 V from that of the stack with no layer, for an unknown cause. So the zero of these shifts is unsure by about that much, and those from the blank were mostly more negative than the measured ones. This layer's mean shift is negative from the blank and positive from the stack with no layer, so the calculation doesn't show which way it moves a threshold.", "threshold_shift_of_all_cells_V": {"mean": -0.137, "standard_error": 0.065, "cells": 120, "mean_from_the_stack_with_no_layer": 0.294}, "r2SCAN": {"vacuum_step_hafnia_less_silica_eV": -1.473, "slab_gap_eV": 2.37, "highest_filled_state_shares": {"Si": 0.0, "O": 0.95, "Hf": 0.03, "Ti": 0.01, "Sn": 0.02}, "lowest_empty_state_shares": {"Si": 0.01, "O": 0.27, "Hf": 0.0, "Ti": 0.58, "Sn": 0.15}, "threshold_shift_V": 0.109, "largest_force_left_eV_per_angstrom": 0.181, "dopants": {"Sn": {"effective_coordination_number": 4.91, "oxygen_bond_angstrom": 2.016, "share_of_its_oxygens_on_Si": 0.34, "share_of_its_oxygens_on_Hf": 0.38}, "Ti": {"effective_coordination_number": 4.09, "oxygen_bond_angstrom": 1.855, "share_of_its_oxygens_on_Si": 0.39, "share_of_its_oxygens_on_Hf": 0.26}}, "Si_O_Si_bridges": 40, "oxygens_on_one_Si": 16, "O_O_bonds": 0}, "structure_from_the_learned_potentials": {"cell_angstrom": [10.5, 10.5, 31.0], "elements": "Si O O O O Si Si O O O Si O Si O O Si Si O Si Si O O O O O O O Si O O Si O O O O O O O Si O Si Si O O Si O Si O O O O Si O O O O Si O O O Si O O Si O O Si O O Si Si Si O O O O Hf O O Hf Hf O O O O O Hf O O O O O Hf O O O Hf O O O O O O Hf O O Hf Hf Hf O O O O O Hf O O Hf Hf Hf O O Hf O O Hf O O O O Hf Hf O O Hf O Hf O Hf Hf O Hf Hf O Ti O O O O O Sn O O O O O O O Ti O Ti O O Ti Sn Sn O O O O Sn Sn Ti O O Ti O O Sn O", "tags": "111110100100100011010101010011010011110010011010100100100001111001011011112111211211121112121122212211112122121221111112222221212122112222122222111111111111111111111111111111111111", "positions_angstrom": [[3.518, 4.344, 16.346], [5.325, 9.6, 16.63], [2.671, 8.411, 11.136], [5.948, 7.166, 17.398], [5.377, 5.485, 19.953], [1.683, 9.349, 6.182], [9.098, 7.016, 9.821], [3.358, 4.165, 8.777], [4.925, 0.256, 5.939], [8.406, 8.402, 10.265], [9.61, 0.079, 6.366], [5.833, 0.377, 8.406], [2.83, 1.754, 11.559], [0.012, 7.313, 9.058], [5.95, 8.423, 5.61], [5.747, 9.278, 8.676], [8.609, 2.313, 10.266], [0.519, 4.549, 12.656], [7.364, 8.308, 6.454], [7.371, 3.088, 12.826], [2.105, 6.207, 8.025], [9.278, 6.209, 11.228], [8.967, 1.576, 6.188], [8.163, 2.06, 13.791], [4.511, 8.769, 7.73], [5.216, 8.82, 10.116], [7.072, 8.589, 8.037], [4.584, 9.181, 6.136], [9.158, 0.889, 10.781], [2.87, 10.034, 15.659], [1.116, 0.447, 8.487], [5.92, 3.21, 13.601], [8.209, 4.13, 6.878], [3.106, 8.949, 5.458], [2.007, 5.556, 19.676], [1.454, 5.012, 10.294], [2.488, 0.27, 12.099], [4.749, 7.987, 14.71], [8.014, 2.541, 7.11], [8.266, 6.064, 8.778], [4.282, 0.201, 16.086], [0.682, 6.831, 7.653], [0.907, 7.991, 6.575], [0.237, 9.218, 12.104], [4.548, 2.465, 14.09], [1.533, 2.036, 8.472], [6.549, 8.588, 16.91], [8.243, 2.182, 8.682], [9.743, 3.473, 10.486], [2.145, 10.183, 7.494], [6.48, 2.259, 6.702], [1.621, 9.626, 11.343], [10.131, 0.107, 7.923], [10.202, 5.732, 6.997], [8.129, 4.501, 12.886], [7.892, 6.78, 6.285], [8.597, 5.654, 7.229], [3.987, 2.076, 7.512], [8.492, 9.428, 6.046], [4.179, 1.227, 17.333], [0.646, 3.922, 11.192], [3.809, 6.415, 10.078], [7.33, 2.668, 11.252], [5.31, 1.259, 7.143], [0.48, 10.253, 5.488], [3.562, 1.865, 10.111], [3.064, 2.584, 8.71], [1.228, 10.278, 9.924], [5.026, 7.58, 12.21], [2.675, 5.5, 9.345], [4.155, 7.806, 10.864], [8.724, 5.958, 12.717], [9.595, 2.257, 19.46], [7.498, 7.844, 21.103], [1.975, 9.27, 23.728], [1.998, 0.133, 19.992], [5.491, 1.576, 21.433], [3.764, 2.711, 21.61], [8.974, 9.27, 23.726], [3.679, 9.408, 20.357], [1.978, 6.789, 21.436], [3.726, 8.944, 25.54], [10.096, 7.292, 19.551], [7.325, 2.642, 21.369], [0.211, 0.146, 21.833], [1.971, 1.297, 23.526], [9.172, 6.679, 21.362], [0.418, 5.363, 21.815], [3.626, 5.404, 21.803], [5.474, 4.018, 23.726], [7.097, 5.483, 21.904], [8.975, 4.022, 23.73], [3.658, 4.172, 20.094], [5.381, 2.972, 19.754], [3.724, 1.251, 25.48], [0.224, 6.503, 25.491], [3.726, 10.383, 24.01], [10.385, 4.132, 15.361], [7.225, 6.502, 25.486], [1.976, 4.022, 23.725], [7.142, 0.132, 21.825], [7.066, 1.455, 18.347], [3.724, 0.19, 21.927], [5.495, 6.859, 21.402], [0.227, 3.692, 25.54], [5.327, 8.282, 19.917], [5.474, 7.798, 25.116], [0.224, 10.385, 24.011], [7.069, 4.307, 20.188], [7.223, 3.692, 25.542], [0.268, 7.979, 21.806], [0.224, 8.946, 25.539], [8.972, 1.298, 23.53], [0.187, 2.656, 21.71], [9.139, 0.832, 17.873], [2.084, 8.136, 19.787], [10.024, 6.622, 16.668], [9.039, 1.425, 21.336], [0.349, 9.301, 20.17], [8.974, 7.798, 25.117], [8.976, 6.549, 23.532], [3.726, 6.502, 25.488], [5.474, 2.546, 25.116], [5.472, 1.297, 23.53], [0.224, 1.252, 25.483], [1.969, 1.578, 21.425], [7.223, 8.943, 25.541], [2.357, 6.763, 14.087], [5.472, 6.545, 23.533], [7.525, 9.198, 18.068], [8.975, 2.547, 25.116], [1.974, 7.799, 25.12], [4.571, 5.536, 15.814], [7.23, 9.577, 12.768], [0.225, 5.137, 24.017], [5.476, 9.268, 23.724], [3.726, 5.136, 24.015], [7.225, 1.251, 25.487], [0.25, 3.963, 20.097], [7.225, 5.134, 24.014], [1.973, 6.549, 23.535], [1.975, 2.547, 25.112], [7.226, 10.385, 24.013], [3.724, 3.693, 25.54], [3.396, 7.169, 15.493], [7.999, 5.509, 15.725], [2.017, 2.955, 19.871], [3.569, 3.246, 15.15], [7.376, 8.3, 15.506], [1.455, 2.548, 11.378], [0.993, 5.36, 14.374], [0.099, 4.698, 18.154], [0.229, 1.011, 16.64], [4.931, 1.026, 14.787], [8.963, 4.942, 20.335], [8.809, 2.747, 16.766], [5.295, 0.263, 19.906], [7.468, 4.625, 18.238], [5.563, 2.243, 17.984], [7.949, 0.466, 16.115], [6.231, 8.165, 13.438], [7.51, 6.945, 13.157], [3.989, 3.98, 17.847], [7.616, 2.038, 15.565], [0.946, 6.621, 18.161], [6.348, 5.324, 16.782], [6.139, 3.147, 16.388], [0.001, 9.546, 18.172], [3.694, 7.959, 21.785], [10.215, 8.838, 15.276], [1.069, 9.746, 16.476], [7.003, 9.494, 20.0], [9.354, 4.531, 16.747], [3.722, 2.39, 12.724], [8.913, 10.342, 19.952], [9.1, 7.48, 15.363], [2.176, 5.262, 16.228], [2.094, 7.843, 16.92], [8.861, 9.697, 11.654], [9.824, 6.502, 13.839]]}, "structure_after_r2SCAN": {"cell_angstrom": [10.5, 10.5, 31.0], "elements": "Si O O O O Si Si O O O Si O Si O O Si Si O Si Si O O O O O O O Si O O Si O O O O O O O Si O Si Si O O Si O Si O O O O Si O O O O Si O O O Si O O Si O O Si O O Si Si Si O O O O Hf O O Hf Hf O O O O O Hf O O O O O Hf O O O Hf O O O O O O Hf O O Hf Hf Hf O O O O O Hf O O Hf Hf Hf O O Hf O O Hf O O O O Hf Hf O O Hf O Hf O Hf Hf O Hf Hf O Ti O O O O O Sn O O O O O O O Ti O Ti O O Ti Sn Sn O O O O Sn Sn Ti O O Ti O O Sn O", "tags": "111110100100100011010101010011010011110010011010100100100001111001011011112111211211121112121122212211112122121221111112222221212122112222122222111111111111111111111111111111111111", "positions_angstrom": [[4.013, 4.46, 16.405], [6.005, 9.806, 16.388], [2.678, 8.411, 11.146], [6.407, 7.294, 17.249], [6.025, 5.525, 19.866], [1.683, 9.349, 6.182], [9.104, 7.007, 9.816], [3.358, 4.165, 8.777], [4.925, 0.256, 5.939], [8.415, 8.395, 10.263], [9.61, 0.079, 6.366], [5.833, 0.377, 8.406], [2.893, 1.78, 11.596], [0.012, 7.313, 9.058], [5.95, 8.423, 5.61], [5.747, 9.278, 8.676], [8.65, 2.335, 10.257], [0.56, 4.599, 12.602], [7.364, 8.308, 6.454], [7.483, 3.174, 12.877], [2.105, 6.207, 8.025], [9.331, 6.192, 11.202], [8.967, 1.576, 6.188], [8.134, 2.095, 13.886], [4.511, 8.769, 7.73], [5.212, 8.835, 10.119], [7.072, 8.589, 8.037], [4.584, 9.181, 6.136], [9.204, 0.906, 10.75], [3.448, 10.136, 15.546], [1.116, 0.447, 8.487], [5.98, 3.49, 13.422], [8.209, 4.13, 6.878], [3.106, 8.949, 5.458], [2.659, 5.605, 19.617], [1.464, 5.028, 10.284], [2.54, 0.282, 12.097], [5.164, 7.999, 14.722], [8.014, 2.541, 7.11], [8.266, 6.064, 8.778], [4.833, 0.329, 15.97], [0.682, 6.831, 7.653], [0.907, 7.991, 6.575], [0.273, 9.244, 12.097], [4.751, 2.631, 14.037], [1.533, 2.036, 8.472], [7.103, 8.702, 16.836], [8.243, 2.182, 8.682], [9.813, 3.469, 10.424], [2.145, 10.183, 7.494], [6.48, 2.259, 6.702], [1.657, 9.652, 11.342], [10.131, 0.107, 7.923], [10.202, 5.732, 6.997], [8.404, 4.486, 13.001], [7.892, 6.78, 6.285], [8.597, 5.654, 7.229], [3.987, 2.076, 7.512], [8.492, 9.428, 6.046], [4.697, 1.294, 17.266], [0.684, 3.916, 11.16], [3.813, 6.423, 10.043], [7.448, 2.742, 11.297], [5.31, 1.259, 7.143], [0.48, 10.253, 5.488], [3.584, 1.891, 10.124], [3.064, 2.584, 8.71], [1.25, 10.287, 9.924], [5.01, 7.499, 12.163], [2.675, 5.5, 9.345], [4.15, 7.802, 10.834], [8.867, 5.978, 12.728], [10.164, 2.384, 19.413], [8.172, 7.898, 21.044], [2.634, 9.334, 23.655], [2.659, 0.195, 19.917], [6.15, 1.63, 21.353], [4.434, 2.771, 21.528], [9.633, 9.334, 23.653], [4.344, 9.455, 20.304], [2.63, 6.861, 21.369], [4.384, 9.008, 25.467], [10.802, 7.346, 19.462], [7.971, 2.698, 21.283], [0.861, 0.201, 21.74], [2.63, 1.361, 23.453], [9.837, 6.752, 21.296], [1.078, 5.428, 21.751], [4.297, 5.477, 21.73], [6.133, 4.082, 23.653], [7.718, 5.526, 21.824], [9.634, 4.086, 23.657], [4.312, 4.219, 20.04], [6.066, 3.003, 19.644], [4.383, 1.315, 25.408], [0.882, 6.567, 25.418], [4.385, 10.447, 23.937], [11.056, 4.245, 15.377], [7.884, 6.566, 25.413], [2.635, 4.086, 23.652], [7.811, 0.184, 21.761], [7.588, 1.528, 17.833], [4.393, 0.262, 21.846], [6.122, 6.884, 21.338], [0.886, 3.756, 25.466], [5.986, 8.321, 19.886], [6.133, 7.862, 25.043], [0.882, 10.449, 23.938], [7.732, 4.371, 20.099], [7.882, 3.756, 25.468], [0.923, 8.05, 21.726], [0.883, 9.01, 25.466], [9.631, 1.362, 23.456], [0.826, 2.71, 21.647], [9.909, 0.972, 17.821], [2.759, 8.206, 19.73], [10.686, 6.696, 16.578], [9.682, 1.483, 21.285], [1.019, 9.358, 20.074], [9.633, 7.862, 25.044], [9.635, 6.613, 23.459], [4.385, 6.566, 25.415], [6.133, 2.61, 25.043], [6.131, 1.361, 23.457], [0.883, 1.316, 25.41], [2.617, 1.631, 21.354], [7.882, 9.007, 25.468], [2.757, 6.721, 14.117], [6.131, 6.609, 23.46], [8.049, 9.241, 18.034], [9.634, 2.611, 25.042], [2.632, 7.863, 25.047], [5.082, 5.578, 15.78], [7.306, 9.575, 12.724], [0.884, 5.201, 23.944], [6.134, 9.332, 23.651], [4.384, 5.2, 23.942], [7.884, 1.315, 25.414], [0.89, 4.036, 20.061], [7.884, 5.198, 23.941], [2.632, 6.613, 23.462], [2.634, 2.611, 25.039], [7.885, 10.449, 23.94], [4.383, 3.757, 25.467], [3.826, 7.142, 15.543], [8.599, 5.665, 15.699], [2.649, 3.017, 19.831], [3.856, 3.399, 15.186], [8.049, 8.407, 15.533], [1.51, 2.568, 11.418], [1.235, 5.526, 14.152], [0.644, 4.763, 18.131], [1.058, 1.2, 16.744], [5.333, 1.249, 14.698], [9.606, 5.018, 20.295], [9.425, 2.868, 16.674], [5.994, 0.318, 19.826], [8.109, 4.786, 18.143], [6.053, 2.386, 17.83], [8.962, 0.47, 16.038], [6.306, 8.115, 13.253], [7.572, 6.87, 13.098], [4.554, 4.0, 17.854], [8.136, 1.95, 15.741], [1.627, 6.609, 18.053], [6.915, 5.45, 16.693], [6.625, 3.368, 16.303], [0.614, 9.648, 18.088], [4.337, 8.029, 21.737], [10.917, 8.935, 15.189], [1.696, 9.867, 16.408], [7.661, 9.53, 19.96], [9.904, 4.65, 16.73], [3.773, 2.406, 12.783], [9.545, 10.437, 19.852], [9.703, 7.654, 15.367], [2.787, 5.515, 16.538], [2.703, 8.0, 16.896], [8.916, 9.715, 11.606], [10.046, 6.67, 13.717]]}, "run_times": ["melt and quench of 2 cells with the learned potential PET-MAD, 64 runs (180 atoms): 2,502 to 6,397 s each on 4 vCPUs (AMD EPYC, Intel Xeon).", "r²SCAN relaxation, 127 runs (180 atoms): 124 to 801 s each on 16 vCPUs (AMD EPYC, Intel Xeon).", "HSE06 single point, 4 runs (180 atoms): 538 to 1,555 s each on 16 vCPUs (AMD EPYC, Intel Xeon)."]}